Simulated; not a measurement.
{"step": "Al(CH3CH(CH2)CH3)2F* → Al(CH3CH(CH2)CH3)2* + F*", "abbreviations": {"CH3CH(CH2)CH3": "isobutyl, C4H9"}, "face": "Al₃Ti(110)", "about": "Part of a network of reactions for the thermal atomic layer deposition of Al3Ti on itself. The slab was cut from the crystal at rev-vdW-DF2's lattice (a = 3.833, c = 8.610 Å), and is 8.1 Å thick, with its lowest 57% of atoms held and Al outermost. In rev-vdW-DF2 it had the lowest surface energy of 23 endings of 9 low-index faces that aren't polar, each in its smallest cell, at chemical potentials midway between those of the film's equilibria with its two neighbouring solids. In rev-vdW-DF2's tests of this slab with Cl, CO and an adatom, a finer k-mesh than the energies' moved an energy of adsorption by up to 0.03 eV (1.9%), a wider cell (where the site was the same) by 0.007 eV (0.5%), and more held layers by 0.07 eV (4.5%), where the percentages are of those energies' mean size.", "method": "Plane-wave PAW DFT in our DFT code. rev-vdW-DF2 made the structures and vibrations, from starts that learned potentials proposed, and r²SCAN+rVV10, optB88-vdW and RPBE are single points on those structures. optB88-vdW is close kin to rev-vdW-DF2, so their agreement shows little, and RPBE has no dispersion, so it binds large fragments too weakly. A star marks what is adsorbed. Each fragment is alone in its cell on a clean face, where a film that grows is crowded and rough. Energies are electronic, with no zero-point energy unless they say so. The slab is Al88Ti24, with its lowest 64 atoms held, in a cell of 1.87 nm² by 27.5 Å, with a dipole correction. Its k-mesh is 2×2 shifted for structures and 2×2 shifted for energies, which are extrapolated from a Gaussian smearing of 0.2 eV. Each energy had a search for lower electronic states. rev-vdW-DF2's also tested for a magnet, and the other methods have spin only where it found one. Wavenumbers are with the slab held still, so by the reduced mass the stretch of a bond to one of its atoms is too low, by up to about half where that atom is much the lighter. Reactants and products are each at their lowest found, and apart, from runs that aren't among those timed here. Free molecules and solids were relaxed in rev-vdW-DF2 too, in cells and meshes of their own, and each method has one cutoff for them and the slab. Atoms count as bonded within 1.22 times the sum of their covalent radii plus 0.1 Å, and hollows of different stacking aren't told apart.", "search": "The learned potential PET-MAD began 18 scans and 40 guesses with the bonds half made, and refined the lowest, which it also tried at 24 other places. Another learned potential climbed from 32 copies of the lowest tops. DFT tried 4 of the lowest paths, and a lower one may exist. Moves between sites and conformers are taken to be faster than the step. One calculator jumped between all these structures, which is the likely cause of any warning on its trajectory's energy.", "known_errors": ["Against 15 barriers of small molecules on Ru, Rh, Ir and NiAl, derived from measurements (three are those of functionals that match molecular beams, one of them RPBE), the mean absolute error was 0.41 eV (46% of the mean size) in rev-vdW-DF2, 0.50 (55%) in r²SCAN+rVV10, 0.35 (39%) in optB88-vdW and 0.16 (18%) in RPBE. On average rev-vdW-DF2 put the 7 from the gas 0.56 eV (77%) too low, the 5 splittings on the surface 0.29 eV (31%) too low and the 3 recombinations 0.28 eV (22%) too high. In rev-vdW-DF2, 29 differences between them of over 0.2 eV (0.87 on average) were 58% off, and 86% had the right sign. So rev-vdW-DF2 missed our pass mark (0.2 eV and 25%, with differences under 50% off and 85% right in sign). RPBE met it. Trends between faces are barely tested. No measured case had a halogen, a precursor or a large ligand, or was on Mo or a silicide.", "In all 26 whole reactions that were checked against tabulated enthalpies (of metal halides, carbonyls and RuO₄), all four methods put the way from the gaseous precursor to the film too far uphill, by a mean 1.6 to 1.9 eV a molecule (47% to 57% of the mean size). Their spread doesn't show this error, and how it's shared among the steps is unknown.", "A random 162 steps were searched again on PET-MAD alone, about three times as hard and from another seed. In rev-vdW-DF2 its top was over 0.1 eV lower (about 14% of a typical barrier) in 24, and that much higher in 11. Only 10 of the lower ones were converged saddles that lead to the products, and those were at most 0.5 eV lower.", "As a test of the program alone, VASP made r²SCAN+rVV10 single points on the same structures for 1099 steps of smaller fragments without spin. Its barriers differed from our DFT code's by a mean 0.004 eV (0.6% of their mean size), and by at most 0.03."], "outcome": "On the lowest proposed path DFT couldn't converge this step's saddle, so the barrier is only an estimate, which may be too high or too low. The top is no stationary point: DFT relaxed it with its reacting coordinates held where PET-MAD's path was highest, and with springs on any other bond within the adsorbate that was about to part. ", "reaction_energy_eV": {"rev-vdW-DF2": 0.35, "r²SCAN+rVV10": 0.44, "optB88-vdW": 0.34, "RPBE": 0.14, "range": "0.30 eV, 94% of their mean size (0.10 eV without RPBE)", "signs": "agree"}, "in_rev-vdW-DF2": {"apart": {"Al(CH3CH(CH2)CH3)2F*": "Al to 3 Al and 1 Ti; C to 1 Al; F to 1 Al", "Al(CH3CH(CH2)CH3)2*": "Al to 4 Al and 1 Ti", "F*": "F to 2 Al"}, "at_the_top": {"bonds_to_the_slab_Å": {"Al1–Al(s)": [2.62, 2.86, 3.01], "Al1–Ti(s)": [2.7], "C15–Al(s)": [2.17], "F28–Al(s)": [1.77]}, "own_bonds_Å": {"Al1–C2": 1.99, "C2–C5": 1.54, "C5–C7": 1.53, "C5–C11": 1.53, "Al1–C15": 2.34, "C15–C18": 1.54, "C18–C20": 1.53, "C18–C24": 1.53}, "bader_charge_e": -1.47, "bader_charges_e": {"Al1": 1.04, "C2": -0.67, "C5": 0.07, "C7": 0.02, "C11": 0.02, "C15": -0.84, "C18": 0.08, "C20": 0.02, "C24": 0.02, "F28": -0.94}, "work_function_eV": {"clean": 4.31, "with_it": 4.18}, "d_band_centre_of_the_bonded_atoms_when_clean_eV": 1.23, "largest_move_of_a_slab_atom_Å": 0.17, "wavenumbers_cm-1": "115i 24 35 44 54 59 67 78 106 110 128 165 177 190 215 239 241 260 272 308 347 370 383 397 417 457 477 523 625 657 798 802 891 894 926 927 937 942 984 993 1041 1051 1139 1139 1152 1160 1177 1180 1275 1285 1301 1302 1344 1349 1361 1363 1373 1389 1424 1431 1435 1438 1446 1447 1448 1456 2746 2831 2833 2888 2905 2914 2921 2924 2931 2947 2965 2986 2987 2991 2994 2994 2998 3015"}}, "notes": ["Whatever has over nine atoms other than H is in a wider cell than the rest. Each energy is taken against its own cell's clean slab.", "No barrier was sought between the gas and its adsorbed state."], "run_times": ["a search for a fragment's poses with the learned potential PET-MAD (140 atoms): 1,331 s on 16 vCPUs (AMD EPYC).", "a search for a step's saddles with the learned potential PET-MAD (140 atoms): 2,471 s on 16 vCPUs (Intel Xeon).", "rev-vdW-DF2 search for a saddle and its ends in our DFT code, with the learned potential PET-MAD choosing the steps, 2 runs (140 atoms): 358 to 11,022 s each on 16 vCPUs (AMD EPYC, Intel Xeon).", "rev-vdW-DF2 relaxation of a slab in our DFT code (112 atoms): 39 s on 16 vCPUs (AMD EPYC).", "rev-vdW-DF2 single point on a slab in our DFT code, with a search for lower electronic states, 3 runs (112 to 140 atoms): 21 to 200 s each on 16 vCPUs (AMD EPYC).", "r²SCAN+rVV10 single point on a slab in our DFT code, with a search for lower electronic states, 2 runs (112 to 140 atoms): 121 to 140 s each on 16 vCPUs (AMD EPYC, Intel Xeon).", "optB88-vdW single point on a slab in our DFT code, with a search for lower electronic states, 2 runs (112 to 140 atoms): 41 to 152 s each on 16 vCPUs (AMD EPYC, Intel Xeon).", "RPBE single point on a slab in our DFT code, with a search for lower electronic states, 2 runs (112 to 140 atoms): 27 to 37 s each on 16 vCPUs (AMD EPYC).", "searches for saddles and their ends with a learned potential, and not DFT (140 atoms): 29 s on one shared H100.", "rev-vdW-DF2 force constants of an adsorbate by finite differences in our DFT code, 5 runs (140 atoms): 755 to 1,587 s each on 16 vCPUs (AMD EPYC, Intel Xeon)."]}